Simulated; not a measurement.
{"formula": "ZnInGaO4", "space_group": "R3m", "property": "a dopant's or impurity's charge states, levels and formation energy", "of": {"defect": "interstitial K"}, "series": ["Guests between the atoms in ZnInGaO4 (R3m)", "K between the atoms in different crystals"], "results": {"r²SCAN": {"method": {"name": "r²SCAN supercell at one k-point, searched from several starting structures in PBEsol, corrected for its size, and set against HSE06's band edges, with the energies of the states that are stable or nearly so from a larger supercell of 175 atoms", "program": "VASP 6.6.1 for the supercells and the alignment of the band edges, and our DFT code for the host's permittivities, gap in HSE06 and competing phases, with our own scripts for the search, the relaxations and the size correction", "known_error": "As it's run here, against 10 measured levels of interstitials (all in Si or Ge), this method was 0.08 eV off on average, or 7% of the gap (18% at worst), where guessing mid-gap is 27% off. Any that it didn't find in the gap (2) count as at its edge. That passed our mark. The tests of the method as it's run here weren't blind: the calculation, and our rules for which values count, were refined after results on those cases had been seen, though nothing was fitted to them. Formation energies were checked only for 8 interstitial 3d metals in Si, and were 0.43 eV (16%) from measured ones on average, and mostly too low.", "formation_energies": "They are VASP's, all lowered by 0.07 eV, which is our DFT code's difference from it on single points at a charge of +1, each with its own elements. That is because VASP's PAW files here are lighter."}, "values": {"host_band_gap_in_HSE06_eV": 3.03, "stable_charges": [1, 0], "transition_levels": [{"charges": "+1/0", "rests_on": "a hydrogen-like model with r²SCAN's band mass", "above_valence_band_eV": 3.0, "below_conduction_band_eV": 0.03, "kind": "shallow donor"}], "formation_energy_with_fermi_level_at_valence_band_top_eV": {"+1": 1.52, "0": 4.52}, "formation_energy_with_fermi_level_in_mid_gap_eV": 3.04, "growth_for_these_energies": {"favours_the_defect": "most", "chemical_potentials_from_elements_at_0_K_eV": {"K": -1.24}, "in_equilibrium_with": ["the phases into which the crystal would decompose, in its place", "solid InO from Alexandria", "solid ZnO from the Materials Project", "solid In₂O₃ from the Materials Project", "solid ZnGa₂O₄ from the Materials Project", "solid KGaO₂ from the Materials Project"]}}, "bader_charges": {"method": "Bader's partition of r²SCAN's density in our DFT code, on VASP's structures and spins, in units of e. They are usually much smaller than formal charges.", "by_the_cell's_charge": {"+1": {"guest": 0.7, "nearest_neighbours": [{"element": "Zn", "count": 3, "mean_charge": 1.31, "in_the_perfect_crystal": 1.32}, {"element": "O", "count": 6, "mean_charge": -1.3, "in_the_perfect_crystal": -1.3}]}}}, "second_code": {"method": "Our DFT code repeated the stable states in r²SCAN as single points on VASP's structures and spins, with its own PAW files and its own energies of the elements. It then searched each for a lower electronic state, with the spin free and the atoms held. The structures, the band edges, any change in a larger supercell and any hydrogen-like estimate are taken from the first calculation, so those aren't checked.", "formation_energy_from_the_elements_in_mid_gap": {"VASP_eV": 1.86, "dft_eV": 1.79, "difference_as_percent": -3.7}, "search_by_charge": {"+1": "It found no state more than 0.05 eV lower."}}}, "HSE06": {"method": {"name": "HSE06 supercell at one k-point, with the atoms relaxed from where r²SCAN left them after a search in PBEsol, and corrected for its size, with r²SCAN's changes of energy in a larger supercell of 175 atoms", "program": "Our DFT code, after the semilocal runs in VASP 6.6.1, with our own scripts for the search, the relaxations and the size correction", "known_error": "As it's run here, against 9 measured levels of interstitials (all in Si or Ge), this method was 0.13 eV off on average, or 12% of the gap (28% at worst), where guessing mid-gap is 26% off. Any that it didn't find in the gap (2) count as at its edge. That missed our pass mark, since it lacked over a fifth of the levels. It gave no value for 1 more. The tests of the method as it's run here weren't blind: the calculation, and our rules for which values count, were refined after results on those cases had been seen, though nothing was fitted to them."}, "values": {"host_band_gap_eV": 3.06, "stable_charges": [1, 0], "transition_levels": [{"charges": "+1/0", "rests_on": "a hydrogen-like model with r²SCAN's band mass", "above_valence_band_eV": 3.03, "below_conduction_band_eV": 0.03, "kind": "shallow donor"}]}}, "DD-RSH-CAM": {"method": {"name": "DD-RSH-CAM supercell at one k-point, with the atoms relaxed from where r²SCAN left them after a search in PBEsol, and corrected for its size, with r²SCAN's changes of energy in a larger supercell of 175 atoms", "program": "Our DFT code, after the semilocal runs in VASP 6.6.1, with our own scripts for the search, the relaxations and the size correction", "known_error": "As it's run here, against 9 measured levels of interstitials (all in Si or Ge), this method was 0.23 eV off on average, or 20% of the gap (54% at worst), and mostly too high, where guessing mid-gap is 26% off. Any that it didn't find in the gap (2) count as at its edge. That missed our pass mark, since it lacked over a fifth of the levels. It gave no value for 1 more. The tests of the method as it's run here weren't blind: the calculation, and our rules for which values count, were refined after results on those cases had been seen, though nothing was fitted to them."}, "values": {"host_band_gap_eV": 4.49, "stable_charges": [1, 0], "transition_levels": [{"charges": "+1/0", "rests_on": "a hydrogen-like model with r²SCAN's band mass", "above_valence_band_eV": 4.46, "below_conduction_band_eV": 0.03, "kind": "shallow donor"}]}}}, "agreement": "The functionals r²SCAN, HSE06 and DD-RSH-CAM agree that this defect can turn positive (a donor level), and that it is stable at a charge of +1 and 0. A level counts here however deep it is, and needn't dope the crystal. The one level that can be compared is (+1/0): r²SCAN, HSE06 and DD-RSH-CAM make it shallow by the same hydrogen-like model, and differ by under 1% of the gap. These results aren't independent: the hybrids start from r²SCAN's structures and spins, or from each other's, and try no other charge, and r²SCAN takes HSE06's band edges.", "formation_energy_from_the_elements_in_mid_gap": {"about": "The guest comes from its element at 0 K, and any atom that it replaces returns to its own, so no compound limits their chemical potentials. The Fermi level is in the middle of HSE06's gap, and each method has its own lowest charge there. The elements have r²SCAN's structures and magnetic orders in each method, but for weak moments and moves worth under 0.05 eV, and any change that r²SCAN found in a larger supercell is added in each. Unless it's noted otherwise, the r²SCAN and rev-vdW-DF2 values are VASP's, shifted by our DFT code's difference from it on single points in r²SCAN. The HSE06 value comes from the same code and supercells as its levels, with no dispersion forces. The rev-vdW-DF2 value comes from single points in VASP on r²SCAN's structures and spins, at each charge within 0.5 eV of the lowest in r²SCAN. HSE06's and rev-vdW-DF2's formation energies haven't been checked against measurements.", "r²SCAN": {"program": "VASP, shifted towards our DFT code", "charge": 1, "energy_eV": 1.79}, "HSE06": {"program": "our DFT code", "charge": 1, "energy_eV": 2.16, "by_charge_with_fermi_level_at_valence_band_top_eV": {"+1": 0.64}}, "rev-vdW-DF2": {"program": "VASP, shifted towards our DFT code", "charge": 1, "energy_eV": 1.78}, "agreement": {"on_the_sign": "they agree", "spread_eV": 0.38, "spread_as_percent_of_the_mean_size": 20}}, "explaining_quantities": {"about": "These are for the first supercell, and the charges that came out stable, except those whose energy is only an estimate. Each functional relaxes from the last one's structure, and stops once it's predicted to gain under 8 meV more (16 in r²SCAN, after its first step), so distances may be a few hundredths of an Å off its own minimum, or still the last one's. One k-point can split bonds that should be equal, by as much as 6% for a soft centre in a narrow gap, and so a splitting of that size doesn't show a real distortion. A guest's move off its site may be false too. Orbitals are Kohn–Sham ones at the supercell's one k-point, which misses the band edges, and count from that functional's own valence-band top with no correction for the cell's charge, so they aren't transition levels. The nearest atoms needn't all be bonded.", "host_band_edges_on_r²SCAN's_structure_with_the_mean_potentials_aligned": {"r²SCAN": {"valence_band_top_eV": 0.0, "conduction_band_bottom_eV": 1.76}, "HSE06": {"valence_band_top_eV": -0.96, "conduction_band_bottom_eV": 2.07}}, "host_static_permittivity_in_r²SCAN_principal_values": [9.4, 9.4, 13.0], "r²SCAN": {"moments_and_shares": "within VASP's atomic spheres", "by_charge": {"+1": {"nearest_atoms_Å": {"O": [2.28, 2.29, 2.29, 2.46, 2.46, 2.46], "Zn": [2.43, 2.43, 2.43]}, "largest_move_of_a_host_atom_Å": 0.3, "the_cell's_moment_μB": 0, "highest_filled_orbital": {"eV": -0.26, "percent_on_the_guest": 0}, "lowest_empty_orbital": {"eV": 2.72, "percent_on_the_guest": 2}}}}, "HSE06": {"moments_and_shares": "Hirshfeld's and Voronoi's, in our DFT code", "by_charge": {"+1": {"nearest_atoms_Å": {"O": [2.27, 2.28, 2.28, 2.47, 2.47, 2.47], "Zn": [2.43, 2.44, 2.44]}, "largest_move_of_a_host_atom_Å": 0.3, "the_cell's_moment_μB": 0, "highest_filled_orbital": {"eV": -0.24, "percent_on_the_guest": 0}, "lowest_empty_orbital": {"eV": 4.04, "percent_on_the_guest": 1}}}}, "DD-RSH-CAM": {"moments_and_shares": "Hirshfeld's and Voronoi's, in our DFT code", "by_charge": {"+1": {"nearest_atoms_Å": {"O": [2.27, 2.28, 2.28, 2.48, 2.48, 2.48], "Zn": [2.43, 2.43, 2.43]}, "largest_move_of_a_host_atom_Å": 0.29, "the_cell's_moment_μB": 0, "highest_filled_orbital": {"eV": -0.12, "percent_on_the_guest": 1}, "lowest_empty_orbital": {"eV": 5.51, "percent_on_the_guest": 1}}}}}, "structure": {"host": {"relaxed_in": "r²SCAN", "relaxed_by": "our DFT code", "cell": {"a": 3.311, "c": 25.765}, "sites": [["Zn", "3a", 0, 0, 0], ["In", "3a", 0, 0, 0.2157], ["Ga", "3a", 0, 0, 0.4317], ["O", "3a", 0, 0, 0.0977], ["O", "3a", 0, 0, 0.3553], ["O", "3a", 0, 0, 0.5074], ["O", "3a", 0, 0, 0.9235]], "starting_structure": "a calculated one from the Materials Project"}, "defect_in_r²SCAN": {"supercell_vectors_Å": [[-4.966, -8.601, 0.0], [4.966, -8.601, 0.0], [-1.655, -4.779, 8.588]], "the_16_nearest_atoms_from_the_guest_by_charge_Å": {"+1": [["O", 1.77, -1.02, -1.01], ["O", -1.78, -1.03, -1.01], ["O", 0.0, 2.06, -1.01], ["Zn", 1.87, -1.09, 1.09], ["Zn", -0.01, 2.17, 1.09], ["Zn", -1.89, -1.08, 1.09], ["O", -1.68, 0.97, 1.51], ["O", 1.67, 0.97, 1.52], ["O", -0.01, -1.93, 1.52], ["In", -1.72, 0.99, -2.17], ["In", 1.7, 1.0, -2.19], ["In", -0.01, -1.97, -2.19], ["O", 0.0, 0.0, -3.06], ["O", 1.68, -0.97, 3.4], ["O", -1.69, -0.96, 3.4], ["O", -0.01, 1.94, 3.4]]}}}, "notes": {"on all the methods": ["Charges from +1 to −1 were calculated, in a supercell of 63 atoms whose images lie 9.9 Å apart. There, at one mean-value k-point, away from Γ, VASP relaxed 45 defect structures with PBEsol, and then, with r²SCAN, the best at each charge that the defect held. A relaxation stops, often at its first step in the second functional, once it is predicted to gain under 4 meV more in the first or 8 meV in the second (16 after its first step), and that gain is counted. One that runs out of steps may have up to 50 meV left. The size correction (after Kumagai and Oba) uses a static permittivity of 9.4 to 13.0 by axis. Of the structures in PBEsol, 24 began from random places, at a charge of +1. An earlier best structure at each such charge was also relaxed further in PBEsol, towards a tolerance of 0.2 meV. Where PBEsol left other forms near the best there, the lowest few were relaxed in r²SCAN too. That stage found no clearly lower state that is counted.", "Only its likeliest places and some random ones were calculated, so a lower one may have been missed.", "A guest that takes a host atom's site, and leaves that atom between the others, can count as this defect too, but the search often misses such forms. The values aren't compared with those of the two as separate defects, which may cost less.", "Only the nearest neighbours are listed, so longer bonds may be left out.", "Every value leaves out spin–orbit coupling, which in r²SCAN narrows the host's gap by 0.02 eV (1%).", "The host was relaxed with its symmetry kept. On a coarser k-mesh that both codes took, VASP's gap with the supercell's PAW files differs from our DFT code's in HSE06 by −0.051 eV (−1.7%), and in DD-RSH-CAM by −0.065 eV (−1.5%). The conduction-band bottom is set by our DFT code's gap, so depths below it from VASP's cells would change by as much against VASP's own.", "DD-RSH-CAM's share of exact exchange comes from the electronic permittivity in r²SCAN, and wasn't made self-consistent. Fitted to the screening in the random-phase approximation on r²SCAN's bands, its inverse range is 1.45 Å⁻¹.", "The search can still miss a lower structure. In 91 settled defects of a random sample, twelve further random starting structures at each charge that they held lowered the least energy at some Fermi level by over 0.1 eV in 11, in r²SCAN's first supercell. The median of those falls was 0.4 eV (17% of the gap), and the largest 1.9 eV. Counting unstable charges too, 27 of 424 states fell by over 0.1 eV. This record's search had one more round than was tested there, and how often that still misses a structure wasn't measured.", "To scale any error here, 0.1 eV is 3.3% of this crystal's gap in HSE06. The tests and other runs of ours that the methods' notes cite mostly used earlier builds of the programs."], "on r²SCAN": ["Aligned by the mean electrostatic potential, HSE06's valence-band top lies 0.96 eV below r²SCAN's, and its conduction-band bottom 0.32 eV above r²SCAN's, whose gap is 1.76 eV with the supercell's settings. Unless it is said below, a deep level stays put while those edges move, so its depth changes by that edge's shift.", "With r²SCAN, VASP also relaxed the states that are stable or nearly so in a larger supercell, of 175 atoms whose images lie 12.8 Å apart, and corrected them likewise. That changed their energies by −0.18 eV at +1. The results include those changes, while the structures are the first cell's. Any other charge takes the change of the nearest one that was repeated. Counting from the valence-band top, the first cell alone gave (+1/0) shallow, about 0.029 eV from the conduction-band bottom by a hydrogen-like model. A still larger cell might move the formation energy by up to as much again, either way.", "The level (+1/0) is shallow: no deeper state of its electron was found by a search that began in PBEsol, and a hydrogen-like model with a calculated band mass of 0.23 free-electron masses binds it by roughly 0.029 eV.", "At a charge of +1, it has 6 O at 2.28 to 2.46 Å and 3 Zn at 2.43 Å.", "These energies put the crystal 22 meV per atom above its competing phases of other formulas, which is within the functional's error, so it is taken as level with them, which narrows the chemical potentials' range or fixes them. From its element at 0 K, whatever else that would form, it costs 1.24 eV less.", "O₂ is taken as no richer than at 1000 K and 1 bar, and all else is at 0 K.", "HSE06 often makes so wide a gap too narrow, by a few tenths of an eV or, in the widest, by over 2 eV, so levels may lie further from one edge or both than is given, and one just inside the true gap may be missed. The edges' error also passes into the formation energies of charged states, and of those with a shallow or localised carrier.", "The chemical potentials rest on energies at 0 K in r²SCAN, by our DFT code, of the elements, the host and any competing phases, each relaxed within its symmetry and searched for lower magnetic states in small cells. Those phases were picked from lists of known and predicted crystals by earlier calculations and learned potentials' estimates, so one may have been missed. Unmeasured cells that seem to be only the host with a little of the guest weren't counted.", "The potentials depend on a compound of which our lists have no measured structure. If it isn't really so stable, the defect would usually cost less."], "on HSE06": ["Our DFT code then relaxed the perfect cell and two of the defect's structures in HSE06, on the same lattice. The perfect cell's atoms moved by up to 0.01 Å, which gained 0.02 eV, and the defect's structures were given the same moves beforehand. The valence-band top and the gap of 3.06 eV are HSE06's by our DFT code for the crystal's own cell, whose atoms were relaxed likewise, but on a k-mesh and with its symmetry kept. That widened the gap by 0.03 eV.", "At each structure's end our DFT code searched for a lower electronic state, with the net spin free. The atoms were held in that search, so it can miss a state that is lower only once they have moved. For the states that count it found none more than 0.03 eV lower.", "With r²SCAN, VASP also relaxed the states that are stable or nearly so in a larger supercell, of 175 atoms whose images lie 12.8 Å apart, and corrected them likewise. That changed their energies by −0.18 eV at +1. HSE06 wasn't run in that cell, and its energies at those charges are given the same changes. Any other charge takes the change of the nearest one that was repeated.", "As the Fermi level rises through the gap, the defect's charge goes from +1 to 0. (+1/0) is shallow: no deeper state of its electron was found, and a hydrogen-like model with a calculated band mass of 0.23 free-electron masses binds it by roughly 0.029 eV. No negative state was found to be stable in the gap.", "Counting from the valence-band top, the study from r²SCAN's energies, in HSE06's gap of 3.03 eV on r²SCAN's structure, has (+1/0) shallow, about 0.029 eV from the conduction-band bottom by a hydrogen-like model.", "At a charge of +1, it has 6 O at 2.27 to 2.47 Å and 3 Zn at 2.44 Å.", "In HSE06 some of the charge is in a band at a charge of 0, so that state is left out.", "The defect's own relaxation in HSE06 gained 0.03 eV at +1.", "These further numbers aren't settled. A state at a charge of 0 isn't counted, since some of the charge is in a band. If it is counted, then by HSE06's own states, at +1 and 0, (+1/0) lies 0.66 eV inside the conduction band. The energy of so spread an electron depends on the cell. At its one k-point, the perfect crystal's lowest empty level lies 0.99 eV above the conduction-band bottom, and the electron gains up to 0.18 eV by exchange with itself.", "A shallow level's depth isn't the hybrid's own, since the model takes the mass and permittivity that the study in r²SCAN used. HSE06 often makes so wide a gap too narrow, by a few tenths of an eV or, in the widest, by over 2 eV, so levels may lie further from one edge or both than is given, and one just inside the true gap may be missed."], "on DD-RSH-CAM": ["Our DFT code then relaxed the perfect cell and two of the defect's structures in DD-RSH-CAM, on the same lattice. The perfect cell's atoms moved by up to 0.02 Å, which gained 0.06 eV, and the defect's structures were given the same moves beforehand. The valence-band top and the gap of 4.49 eV are DD-RSH-CAM's by our DFT code for the crystal's own cell, whose atoms were relaxed likewise, but on a k-mesh and with its symmetry kept. That widened the gap by 0.06 eV. DD-RSH-CAM's share of exact exchange falls from 100% at short range to 24% at long range, which is the inverse of the crystal's electronic permittivity, and is half way between at 0.3 Å.", "At each structure's end our DFT code searched for a lower electronic state, with the net spin free. The atoms were held in that search, so it can miss a state that is lower only once they have moved. For the states that count it found none more than 0.03 eV lower.", "With r²SCAN, VASP also relaxed the states that are stable or nearly so in a larger supercell, of 175 atoms whose images lie 12.8 Å apart, and corrected them likewise. That changed their energies by −0.18 eV at +1. DD-RSH-CAM wasn't run in that cell, and its energies at those charges are given the same changes. Any other charge takes the change of the nearest one that was repeated.", "As the Fermi level rises through the gap, the defect's charge goes from +1 to 0. (+1/0) is shallow: no deeper state of its electron was found, and a hydrogen-like model with a calculated band mass of 0.23 free-electron masses binds it by roughly 0.029 eV. No negative state was found to be stable in the gap.", "Counting from the valence-band top, the study from r²SCAN's energies, in HSE06's gap of 3.0 eV, has (+1/0) shallow, about 0.029 eV from the conduction-band bottom by a hydrogen-like model.", "At a charge of +1, it has 6 O at 2.27 to 2.48 Å and 3 Zn at 2.43 Å.", "In DD-RSH-CAM some of the charge is in a band at a charge of 0, so that state is left out.", "The defect's own relaxation in DD-RSH-CAM gained 0.04 eV at +1.", "These further numbers aren't settled. A state at a charge of 0 isn't counted, since some of the charge is in a band. If it is counted, then by DD-RSH-CAM's own states, at +1 and 0, (+1/0) lies 0.37 eV inside the conduction band. The energy of so spread an electron depends on the cell. At its one k-point, the perfect crystal's lowest empty level lies 1.03 eV above the conduction-band bottom, and the electron gains up to 0.48 eV by exchange with itself.", "A shallow level's depth isn't the hybrid's own, since the model takes the mass and permittivity that the study in r²SCAN used. In our tests on oxides of Zn, Cd or main-group metals, DD-RSH-CAM's gap was usually wider than the measured one, in nine of them by 0.7 eV on average. So this gap may be too wide, and levels may lie nearer one edge or both than is given."]}, "run_times": ["HSE06 single point, with a search for lower states, in our DFT code (63 atoms): 171 s on 8 vCPUs (AMD EPYC).", "HSE06 relaxation, with a search for lower states, in our DFT code (63 atoms): 124 s on 8 vCPUs (AMD EPYC).", "HSE06 band edges of the host in our DFT code (7 atoms): 11 s on 16 vCPUs (AMD EPYC).", "HSE06 relaxation of the host's own cell in our DFT code (7 atoms): 36 s on 8 vCPUs (AMD EPYC).", "HSE06 band edges of the host in our DFT code (7 atoms): 19 s on 8 vCPUs (AMD EPYC).", "HSE06 relaxation, with a search for lower states, in our DFT code, 2 runs (64 atoms): 18 to 30 s each on one H200.", "DD-RSH-CAM single point, with a search for lower states, in our DFT code (63 atoms): 296 s on 8 vCPUs (AMD EPYC).", "DD-RSH-CAM relaxation, with a search for lower states, in our DFT code (63 atoms): 214 s on 8 vCPUs (AMD EPYC).", "DD-RSH-CAM band edges of the host in our DFT code (7 atoms): 19 s on 16 vCPUs (AMD EPYC).", "DD-RSH-CAM relaxation of the host's own cell in our DFT code (7 atoms): 60 s on 8 vCPUs (AMD EPYC).", "DD-RSH-CAM band edges of the host in our DFT code (7 atoms): 63 s on 8 vCPUs (Intel Xeon).", "DD-RSH-CAM relaxation, with a search for lower states, in our DFT code, 2 runs (64 atoms): 27 to 37 s each on one H200.", "HSE06 single point of a reference in our DFT code (1 atoms): 16 s on 8 vCPUs (AMD EPYC).", "r²SCAN single point, with a search for lower states, in our DFT code, 2 runs (63 to 64 atoms): 30 to 34 s each on 8 vCPUs (AMD EPYC).", "r²SCAN single point of a reference in our DFT code (1 atoms): 4 s on 8 vCPUs (AMD EPYC)."]}